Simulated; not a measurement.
{"reaction": "SiH3Cl → SiH2 + HCl", "what": "Reductive elimination of H–Cl from chlorosilane, in the gas", "about": "Each species is calculated as one uncharged molecule in vacuum, in its lowest form found, whatever its form in a real solid, liquid or vapour. Molecules are chosen to fill series, and some have never been made.", "series": ["Reductive elimination of H–Cl from MH3Cl, in the gas", "Reductive elimination of H–X from SiH3X, in the gas"], "method": {"program": "The DFT code, in Gaussian basis sets, with all electrons and scalar relativity (X2C).", "structures": "Shapes, conformers and spins were searched with the learned potential OrbMol-v2. The lowest few of each spin were then relaxed in PBE0-D3(BJ), which also gave the harmonic vibrations. That used x2c-TZVPPall on C and H, and the energies' basis on other atoms.", "energies": "Single points on those structures, each with a search for lower electronic states, in x2c-TZVPPall (quadruple zeta from K on) with added diffuse functions, and with no counterpoise correction. Open shells are unrestricted, and so is a singlet where that lowers it. Each species has the spin that is lowest in ωB97M-V, which is the main method. ωB97M(2) is a double hybrid.", "CCSD(T)": "On restricted Hartree–Fock orbitals, in x2c-TZVPPall, plus MP2's change on going to x2c-QZVPPall with added diffuse functions. Hf to Hg instead have cc-pwCVTZ-PP and cc-pwCVQZ-PP, with core potentials. The valence is correlated, with any shells just under it, and the rest is frozen. It isn't extrapolated to a complete basis.", "thermal_terms": "An ideal gas at 1 bar, of rigid rotors with PBE0-D3(BJ)'s unscaled harmonic vibrations. The entropy of modes under about 100 cm⁻¹ is damped by Grimme's formula. Only one conformer counts, so entropies and free energies of floppy molecules are rough. All the methods share these terms, and the spin–orbit shift.", "charges_and_bond_orders": "Intrinsic charges and spin populations come from the DFT code's own form of intrinsic atomic orbitals, and bond orders are Wiberg–Mayer indices in similar orbitals.", "spin_orbit_coupling": "Only degenerate radicals' first-order lowering is counted, from their PBE0 orbitals, or for a free atom from the DFT code's built-in PBE atom."}, "check_against_measurements": "On 16 measured enthalpies of reductive elimination (of H2, CH4, SiH4 or a halogen, mostly from groups 13 and 14), ωB97M-V is off by a mean of 11 kJ/mol (3.7%), and passes the marks that were set beforehand. Its changes between like molecules are 14% off, and 16 of the 16 clear ones have the right sign. The other methods' mean errors are PBE0-D3(BJ) 2.6% on 17, r²SCAN-D4 5.1% on 17, ωB97M(2) 2.3%, CCSD(T) 2.1% on 17. Cases that the two ωB97M functionals were probably fitted to don't count for those.", "check_of_the_search": "Of 139 random reactions that were searched again, with 2.5 times the effort and other random starts, 0 of 263 species and 2 of 32 saddles came out over 4 kJ/mol lower. The largest fall in a barrier was 41 kJ/mol (13%). The reaction enthalpies moved by a mean of 0.1 kJ/mol (0.04%). That leaves out 1 whose repeat hadn't ended.", "products_less_reactants": {"enthalpy_at_298_K_kJ_per_mol": {"ωB97M-V": 309.1, "PBE0-D3(BJ)": 322.8, "r²SCAN-D4": 332.5, "ωB97M(2)": 312.9, "CCSD(T)": 309.2}, "agreement": "The 5 values agree on its sign. They span 23 kJ/mol, or 8% of ωB97M-V's.", "its_parts_kJ_per_mol": {"ωB97M-V electronic energy": 322.0, "spin–orbit shift": 0.0, "PBE0-D3(BJ) zero-point energy": -20.0, "heating to 298 K": 7.2}, "PBE0-D3(BJ)_entropy_at_298_K_J_per_mol_K": 143, "ωB97M-V_Gibbs_energy_at_1_bar_kJ_per_mol": {"298 K": 266, "500 K": 237, "700 K": 208}, "D3(BJ)_dispersion's_part_of_PBE0's_value_kJ_per_mol": 4.2}, "barrier": {"path": "One step, in the reactant's spin, in which a hydrogen moves from the centre to the ligand, which leaves. No other mechanism was searched, and one may be faster.", "search": "It's the lowest found in 16 tries with the learned potential OrbMol-v2, refined in ωB97M-V. It was followed downhill to both sides in ωB97M-V too.", "check_against_measurements": "This reaction counts as unchecked, as the check had too few cases like it. A check on 9 measured activation energies (of β-hydride elimination from alkyls of B, Al and Ga, and of the decay of SiH4, Si2H6 and GeH4) missed its marks, as only 5 gave a saddle in PBE0. With ωB97M-V added for such saddles, 9 of the same cases give one, and ωB97M-V is off by a mean of 10 kJ/mol (6.3%), and most on Si2H6, whose saddle lies under its products. Its changes between like molecules are 83% off, and too few are clear for a verdict.", "notes": ["PBE0-D3(BJ) gave no saddle here that could be followed down to both sides, so for this barrier the structures and vibrations of the saddle and the reactants are ωB97M-V's.", "In enthalpy the saddle lies below the separate products, so parting those takes more than this barrier."], "from_the_separate_reactants_to_the_saddle_without_tunnelling": {"enthalpy_at_298_K_kJ_per_mol": {"ωB97M-V": 302.8, "PBE0-D3(BJ)": 290.1, "r²SCAN-D4": 289.6, "ωB97M(2)": 310.4, "CCSD(T)": 306.3}, "agreement": "The 5 values agree on its sign. They span 21 kJ/mol, or 7% of ωB97M-V's.", "its_parts_kJ_per_mol": {"ωB97M-V electronic energy": 317.0, "spin–orbit shift": 0.0, "ωB97M-V zero-point energy": -15.1, "heating to 298 K": 1.0}, "ωB97M-V_entropy_at_298_K_J_per_mol_K": 17, "ωB97M-V_Gibbs_energy_at_1_bar_kJ_per_mol": {"298 K": 298, "500 K": 294, "700 K": 291}, "D3(BJ)_dispersion's_part_of_PBE0's_value_kJ_per_mol": -0.5}, "saddle_in_ωB97M-V_with_PBE0's_charges_and_orders": {"imaginary_wavenumber_cm⁻¹": 752, "breaking": [{"bond": "Si–H", "length_Å": 1.762, "order": 0.45}, {"bond": "Si–Cl", "length_Å": 2.524, "order": 0.6}], "forming": [{"bond": "Cl–H", "length_Å": 1.447, "order": 0.52}], "moving_hydrogen's_intrinsic_charge_e": 0.16, "centre's_intrinsic_charge_e": 0.26, "atoms_Å": "Si 0.000 0.000 0.000; H 0.547 -1.056 -0.900; H -0.958 1.223 -0.830; H -0.778 -0.825 0.969; Cl -2.000 0.451 -1.473"}}, "rates": {"method": "Transition-state theory for this one path, with no tunnelling or recrossing. It's capped where the step or its reverse would outrun the collisions of hard spheres 5 Å across. It's the forward rate alone, in the high-pressure limit, so a small molecule at a reactor's pressure can be far slower, and a surface far faster. The rates aren't checked against measurements, and an error of 10 kJ/mol changes one 8-fold at 300 °C. The methods share their entropies, whose error can be tenfold too, and isn't in the spread.", "200 °C": {"log10_of_the_rate_per_s": {"ωB97M-V": -19.5, "PBE0-D3(BJ)": -18.1, "r²SCAN-D4": -19.2, "ωB97M(2)": -20.4, "CCSD(T)": -19.9}, "spread_across_methods_in_powers_of_ten": 2.2, "in_ωB97M-V": {"set_by": "the saddle", "ΔH_kJ_per_mol": 303, "log10_of_the_prefactor_of_exp(−ΔH/RT)_per_s": 13.9}}, "300 °C": {"log10_of_the_rate_per_s": {"ωB97M-V": -13.6, "PBE0-D3(BJ)": -12.5, "r²SCAN-D4": -12.8, "ωB97M(2)": -14.3, "CCSD(T)": -13.9}, "spread_across_methods_in_powers_of_ten": 1.8, "in_ωB97M-V": {"set_by": "the saddle", "ΔH_kJ_per_mol": 303, "log10_of_the_prefactor_of_exp(−ΔH/RT)_per_s": 14.0}}, "400 °C": {"log10_of_the_rate_per_s": {"ωB97M-V": -9.4, "PBE0-D3(BJ)": -8.5, "r²SCAN-D4": -8.4, "ωB97M(2)": -10.0, "CCSD(T)": -9.7}, "spread_across_methods_in_powers_of_ten": 1.6, "in_ωB97M-V": {"set_by": "the saddle", "ΔH_kJ_per_mol": 303, "log10_of_the_prefactor_of_exp(−ΔH/RT)_per_s": 14.1}}}, "species": [{"species": "SiH3Cl", "name": "chlorosilane", "formula": "H3ClSi", "spin": "singlet", "starts_relaxed": {"by the learned potential": 16, "by DFT, until clearly higher": 3}, "in_PBE0-D3(BJ)": {"bonds_to_the_centre": [{"ligand": "H", "count": 3, "distances_Å": {"Si–H": 1.48}, "bond_order": 0.94, "relaxed_force_constant_N_per_m": 290, "ligand's_intrinsic_charge_e": -0.12}, {"ligand": "Cl", "count": 1, "distances_Å": {"Si–Cl": 2.055}, "bond_order": 0.91, "relaxed_force_constant_N_per_m": 284, "ligand's_intrinsic_charge_e": -0.34}], "angles_degrees": {"Cl–Si–H": [108], "H–Si–H": [110]}, "centre's_charge_e": {"intrinsic": 0.7, "Bader": 2.76}, "dipole_moment_D": 1.29, "highest_filled_level_eV": -9.04, "orbital_gap_eV": 8.58, "zero_point_energy_kJ_per_mol": 68.4, "entropy_at_298_K_J_per_mol_K": 251, "strongest_harmonic_infrared_bands_[cm⁻¹,km/mol]": [[548, 68], [654, 44], [940, 341], [2242, 52], [2255, 182]], "atoms_Å": "Si 0.000 0.000 0.000; H 1.077 -0.801 -0.624; H 0.398 1.422 0.091; H -0.330 -0.532 1.341; Cl -1.676 -0.131 -1.182"}}, {"species": "SiH2", "name": "silylene", "formula": "H2Si", "spin": "singlet", "spins_tried": ["singlet", "triplet"], "starts_relaxed": {"by the learned potential": 14, "by DFT, until clearly higher": 6}, "in_PBE0-D3(BJ)": {"bonds_to_the_centre": [{"ligand": "H", "count": 2, "distances_Å": {"Si–H": 1.525}, "bond_order": 0.98, "relaxed_force_constant_N_per_m": 239, "ligand's_intrinsic_charge_e": -0.12}], "angles_degrees": {"H–Si–H": [91]}, "centre's_charge_e": {"intrinsic": 0.23, "Bader": 1.36}, "dipole_moment_D": 0.16, "highest_filled_level_eV": -6.89, "orbital_gap_eV": 3.77, "zero_point_energy_kJ_per_mol": 30.5, "entropy_at_298_K_J_per_mol_K": 208, "strongest_harmonic_infrared_bands_[cm⁻¹,km/mol]": [[1009, 74], [2042, 479]], "atoms_Å": "Si 0.000 0.000 0.000; H -1.239 -0.856 0.246; H 0.580 -1.053 -0.939"}}, {"species": "HCl", "name": "hydrogen chloride", "formula": "HCl", "smiles": "Cl", "spin": "singlet"}], "run_times": ["search over shapes, conformers and spins, with the learned potential OrbMol-v2, 3 runs (2 to 5 atoms): 9 to 11 s each on 4 vCPUs (AMD EPYC).", "PBE0-D3(BJ) relaxations and vibrations, in the DFT code, 3 runs (2 to 5 atoms): 4 to 23 s each on 4 vCPUs (AMD EPYC, Intel Xeon).", "single points in four functionals, with PBE0's charges and bond orders, in the DFT code, 5 runs (2 to 5 atoms): 8 to 32 s each on 4 vCPUs (AMD EPYC).", "CCSD(T) in a triple-zeta basis, and MP2 in a quadruple-zeta one, in the DFT code, 5 runs (2 to 5 atoms): 3 to 14 s each on 4 vCPUs (AMD EPYC).", "search for the saddle point, with the learned potential OrbMol-v2 (5 atoms): 51 s on 4 vCPUs (AMD EPYC).", "PBE0-D3(BJ) saddle search and vibrations, in the DFT code (5 atoms): 34 s on 4 vCPUs (AMD EPYC).", "ωB97M-V saddle search, relaxations and vibrations, in the DFT code (5 atoms): 121 s on 4 vCPUs (AMD EPYC)."]}